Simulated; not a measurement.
{"formula": "Sc3ZrC2Sb2", "space_group": "P3m1", "property": "plasma frequency and Fermi velocity", "method": {"name": "r²SCAN", "program": "The DFT code and BoltzTraP2 26.3.1", "known_error": "In our tests on 28 metals, its plasma frequencies missed the measured ones by 13% in the median and were mostly too high, most of all in the magnets Fe and FeSn, at 1.7 and 2.6 times the measured."}, "notes": ["BoltzTraP2 interpolated the bands from 423 irreducible k-points. The sums over the Fermi surface are at 300 K, without spin–orbit coupling. The plasma frequency is Drude's, unscreened. All electrons are taken to have one mean free path λ, which isn't calculated. Correlations that make electrons heavier are left out."], "structure": {"cell": {"a": 3.429, "c": 14.136}, "sites": [["Sc", "1a", 0, 0, 0], ["Sc", "1a", 0, 0, 0.3303], ["Sc", "1b", "1/3", "2/3", 0.4988], ["Zr", "1b", "1/3", "2/3", 0.8273], ["C", "1c", "2/3", "1/3", 0.4152], ["C", "1c", "2/3", "1/3", 0.9126], ["Sb", "1a", 0, 0, 0.6653], ["Sb", "1b", "1/3", "2/3", 0.1643]], "relaxed_in": "r²SCAN", "starting_structure": "a calculated one from the Open Quantum Materials Database"}, "values": {"plasma_frequency_eV": 4.35, "rms_fermi_velocity_1e5_m_per_s": 4.93, "resistivity_times_mean_free_path_1e-16_ohm_m2": 15.2, "lowest_plasma_frequency_eV": 2.23, "highest_plasma_frequency_eV": 5.09, "resistivity_times_mean_free_path_along_best_axis_1e-16_ohm_m2": 11.9, "resistivity_times_mean_free_path_along_worst_axis_1e-16_ohm_m2": 33.6}, "ground_state": {"method": "r²SCAN", "program": "dft", "energy_above_hull_meV_per_atom": 96, "magnetic_order": "none"}, "notes_on_the_results": {"notes": ["The plasma frequency is 5.09 eV in the ab plane and 2.23 along c, with a root mean square of 4.35. On their own k-mesh, these sums have 0.54 states per eV and atom at the Fermi level.", "The resistivity times λ is 11.9 × 10⁻¹⁶ Ω m² in the ab plane and 33.6 along c, with a harmonic mean of 15.2."]}, "run_times": {"this_property": ["r²SCAN single point with band energies (8 atoms, 432 k-points, bands at 88 k-points): 22 s on 4 vCPUs (AMD EPYC).", "r²SCAN single point with band energies, 4 runs (8 atoms, 432 k-points): from 13 s (bands at 180 k-points) to 20 s (bands at 320 k-points) on 16 vCPUs, summing to 64 s.", "BoltzTraP2, band interpolation and Boltzmann transport, 3 runs (8 atoms, 6 bands): from 5 s (88 irreducible k-points) to 5 s (423 irreducible k-points) on 4 vCPUs (AMD EPYC), summing to 15 s.", "Together these used 20 vCPU-minutes."]}}